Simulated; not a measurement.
{"material": "amorphous Zr₀.₈Hf₀.₂O₂ on InAs", "family": "amorphous insulators on silicon, germanium and other cubic channels", "design": {"channel": "InAs", "host": "Zr", "guest": "Hf", "share": 0.2, "nitrogen": 0}, "what": "band alignment of amorphous Zr₀.₈Hf₀.₂O₂ and InAs(001), as the mean of 10 stacks", "method": "A stack is periodic, with two abrupt interfaces on InAs(001), and has no native oxide, interlayer, hydrogen or fixed charge. Both of the channel's faces end in In. The insulator has just enough extra anions to take the electrons of the faces' cut bonds. The insulator was melted and quenched between the faces by the learned potential PET-MAD, with every mass set to 25 u, under restraints that keep the channel whole, its back bonds free of anions, the anions apart and the film unpolarised. Then r²SCAN relaxed it for up to about eight steps at one k-point, with the channel's inner planes held, and lined up the two sides by the potentials at their atoms. The insulator's edges are medians over 6 cells of the glass alone, which PET-MAD quenched and r²SCAN relaxed. They are from PBE0 with 1/ε∞ of exact exchange, in one snapshot of PET-MAD's zero-point and 300 K vibrations. The channel's edges are HSE06's at r²SCAN's lattice, with the valence edge raised as spin–orbit coupling raises r²SCAN's. The code is our DFT code, but for the channel's lattice and spin–orbit shift and the glass's ε∞, which are VASP's. The optical permittivity is from r²SCAN in VASP.", "check_against_measurements": {"summary": "This method failed its check, against internal photoemission from one group on 12 channels and photoemission from seven groups on silicon. Between channels, a change in the insulator's conduction edge over the channel's valence edge was 0.68 eV off (root mean square), where 0.5 was allowed and predicting no change gives 0.70. A change of insulator was 0.69 eV off for electrons, against 0.64, and 0.87 for holes, against 0.92. Without silica, both were about twice as far off as predicting no change. Against internal photoemission, the conduction edges of insulators other than silica lay 0.5 eV too low on silicon, on average, and 0.5 eV too high on germanium. Barriers for holes were 0.7 eV too high on average, and Al₂O₃'s and HfO₂'s on silicon 0.9 to 2.3 eV too high. Nine of the alloy channels weren't compared, SiGe among them. The channel's gap, which the barrier for electrons subtracts, is unchecked, as are the density, the permittivity and the bonds.", "properties": {}}, "caveats": ["The potential feels no long-range field, and it sets where the ions near the interface end up, and so the interface's dipole. Melting eight pairs again in r²SCAN moved their mean barriers by up to 0.7 eV, and the standard errors leave that out.", "A stack has a gap if r²SCAN gives it over 0.3 eV at its one k-point. The others are averaged in, and the mean is unsound if they are the majority.", "By our own rule, a cell is partly crystallised if its cations' strongest Bragg peak is over half a perfect crystal's. Glassy ones have 0.15 to 0.4 of it, and some lie between.", "The hybrid's gaps of these glasses can miss those of real films by about 2 eV either way. Silica's is 9.9 eV against a measured 8.9 (Afanas'ev and Stesmans, 2000)."], "percent_of_stacks_with_a_gap": 100.0, "channel_gap_ev": 0.236, "values": {"electron_barrier_ev": 2.753, "hole_barrier_ev": 2.535, "insulator_gap_ev": 5.525, "density_g_cm3": 6.106, "optical_permittivity": 4.51}, "standard_errors_of_sampling": {"electron_barrier_ev": 0.092, "hole_barrier_ev": 0.072, "insulator_gap_ev": 0.081, "density_g_cm3": 0.049, "optical_permittivity": 0.043}, "standard_deviation_between_stacks_ev": 0.185, "with_the_glass_edges_from": {"r2scan": {"electron_barrier_ev": 2.28, "hole_barrier_ev": 1.73}, "hse06": {"electron_barrier_ev": 2.659, "hole_barrier_ev": 2.445}, "dielectric_dependent_pbe0_at_rest": {"electron_barrier_ev": 2.926, "hole_barrier_ev": 2.662}}, "partly_crystallised_but_counted_with_the_rest": {"stacks": "0 of 10", "cells_of_the_glass": "0 of 6"}, "definitions": "The barrier for holes is the channel's valence edge less the insulator's, and that for electrons is the insulator's conduction edge less the channel's. By our own rule, the glass's valence edge passes over one filled level for every 20 anions, which in oxides usually puts it 0.2 to 0.7 eV under the highest, and with nitrogen can put it further. Its conduction edge passes over up to as many empty levels that are spread over fewer than ten atoms.", "run_times": ["r²SCAN and HSE06 on the channel's crystal in our DFT code (8 atoms): 52 s on 16 vCPUs (AMD EPYC).", "melt, quench and vibrations of the glass with PET-MAD, 6 runs (105 atoms): 776 to 2,480 s each on 4 vCPUs (AMD EPYC, Intel Xeon).", "r²SCAN relaxation of the glass in our DFT code, 6 runs (105 atoms): 126 to 591 s each on 16 vCPUs (AMD EPYC, Intel Xeon).", "levels of the glass in our DFT code, once with HSE06 and twice with dielectric-dependent PBE0, 6 runs (105 atoms): 230 to 538 s each on 16 vCPUs (AMD EPYC, Intel Xeon).", "melt and quench of the insulator on the channel with PET-MAD, 10 runs (250 atoms): 624 to 1,853 s each on 16 vCPUs (AMD EPYC, Intel Xeon).", "r²SCAN relaxation of the stack in our DFT code, 10 runs (250 atoms): 372 to 615 s each on 16 vCPUs (AMD EPYC, Intel Xeon)."]}